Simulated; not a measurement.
{"series": "Interstitial H at the dislocations of GaAs", "what_changes": "the dislocation", "about": "These values are gathered from the members' own records, and the series may have further members that aren't given here. A pair of members is compared in the methods that have both. The methods disagree on it if two put it in opposite orders, each by more than any stated margin, and it's otherwise too close to tell if one is within that margin. Signs are counted likewise. A percentage is null where the mean size is within the margin. Agreement between methods doesn't show that they're right.", "quantities": [{"quantity": "the binding energy at the best place found, with the Fermi level at mid-gap unless a note says otherwise, in eV (positive for attraction)", "methods_and_checks": ["Plane-wave PAW DFT, on periodic arrays of dislocations 1 to 4 nm apart. r²SCAN relaxed the structures, and the other methods are single points. This kind of calculation missed its small check against measurements. In Si, r²SCAN binds neutral O 44% and neutral B 90% more strongly than measured, and neutral Au 53% more weakly, though measurements average over sites. A weaker check of sites, mostly against images of nitride alloys, passed with 9 of 10: in eight cases in GaN, AlN and diamond (four from one experiment) r²SCAN puts the solute on the observed side of the core, as its size alone would, and in GaN it picks the dislocation that gathers more Al, but not the one that gathers more Mg. Binding energies in other hosts, and the charge levels, are unchecked."], "members": [{"member": "30° Shockley partial (As core)", "note": "Its charge is −1 at the core and +1 in the perfect crystal. Its record lists doubts.", "r²SCAN": 1.41, "HSE06": 1.34, "dielectric-dependent r²SCAN hybrid": 1.44}, {"member": "30° Shockley partial (Ga core)", "note": "Its charge is +1 at the core and +1 in the perfect crystal. Its record lists doubts.", "r²SCAN": 1.59, "HSE06": 1.59, "dielectric-dependent r²SCAN hybrid": 1.63}, {"member": "90° Shockley partial (As core; double period)", "note": "Its charge is −1 at the core and +1 in the perfect crystal. Its record lists doubts.", "r²SCAN": 1.31, "HSE06": 1.26, "dielectric-dependent r²SCAN hybrid": 1.35}, {"member": "90° Shockley partial (Ga core; double period)", "note": "Its charge is +1 at the core and +1 in the perfect crystal. Its record lists doubts.", "r²SCAN": 1.54, "HSE06": 1.56, "dielectric-dependent r²SCAN hybrid": 1.59}, {"member": "Frank partial of vacancy type (As core)", "note": "Its charge is +1 at the core and +1 in the perfect crystal. Its Fermi level is 58% of the way up the gap. Its record lists doubts.", "r²SCAN": 1.63, "HSE06": 1.63, "dielectric-dependent r²SCAN hybrid": 1.68}, {"member": "Frank partial of vacancy type (Ga core)", "note": "Its charge is +1 at the core and +1 in the perfect crystal. Its record lists doubts.", "r²SCAN": 1.33, "HSE06": 1.32, "dielectric-dependent r²SCAN hybrid": 1.36}, {"member": "Lomer edge dislocation (As core)", "note": "Its charge is −1 at the core and +1 in the perfect crystal. Its Fermi level is 47% of the way up the gap. In r²SCAN the clean cell would itself take up charge at that Fermi level, so the neutral line isn't the true reference there. Its record lists other doubts.", "r²SCAN": 0.93, "HSE06": 0.86, "dielectric-dependent r²SCAN hybrid": 0.94}, {"member": "Lomer edge dislocation (Ga core)", "note": "Its charge is +1 at the core and +1 in the perfect crystal. Its Fermi level is 47% of the way up the gap. In r²SCAN the clean cell would itself take up charge at that Fermi level, so the neutral line isn't the true reference there. Its record lists other doubts.", "r²SCAN": 1.59, "HSE06": 1.62, "dielectric-dependent r²SCAN hybrid": 1.64}, {"member": "perfect screw dislocation (glide set)", "note": "Its charge is +1 at the core and +1 in the perfect crystal.", "r²SCAN": 1.35, "HSE06": 1.39, "dielectric-dependent r²SCAN hybrid": 1.4}, {"member": "perfect 60° dislocation (As core)", "note": "Its charge is +1 at the core and +1 in the perfect crystal. Its record lists doubts.", "r²SCAN": 1.34, "HSE06": 1.4, "dielectric-dependent r²SCAN hybrid": 1.39}, {"member": "perfect 60° dislocation (Ga core)", "note": "Its charge is −1 at the core and +1 in the perfect crystal. Its record lists doubts.", "r²SCAN": 1.29, "HSE06": 1.2, "dielectric-dependent r²SCAN hybrid": 1.31}], "agreement": {"margin": 0.03, "all methods": {"on_each_member's_sign": {"agree": 11, "disagree": 0}, "on_each_pair's_order": {"agree": 43, "disagree": 2, "too_close_to_tell": 10}}, "HSE06 against r²SCAN": {"on_each_member's_sign": {"agree": 11, "disagree": 0}, "on_each_pair's_order": {"agree": 43, "disagree": 2, "too_close_to_tell": 10}, "mean_difference": -0.0127, "mean_absolute_difference_as_percent_of_the_mean_size": 2.9, "mean_absolute_difference_in_changes_between_members_as_percent_of_their_mean_size": 27.2}, "dielectric-dependent r²SCAN hybrid against r²SCAN": {"on_each_member's_sign": {"agree": 11, "disagree": 0}, "on_each_pair's_order": {"agree": 48, "disagree": 0, "too_close_to_tell": 7}, "mean_difference": 0.0382, "mean_absolute_difference_as_percent_of_the_mean_size": 2.7, "mean_absolute_difference_in_changes_between_members_as_percent_of_their_mean_size": 7.1}}}]}